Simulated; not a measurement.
{"material": "amorphous Hf₄₁Si₃₂Al₂₇ oxide", "nominal_atomic_percent": {"Al": 9.42, "Hf": 14.31, "O": 65.1, "Si": 11.17}, "how_its_cells_were_made": "The learned potential PET-MAD-S 1.6 cooled 6 melts of about 101 atoms (starting temperature 4200 to 4500 K) at 92 to 98 K/ps, with its pressure corrected to DFT's, to 45% of their starting temperature, and then to 300 K in a few ps. VASP, in r²SCAN+rVV10 without spin, then relaxed each glass's atoms and volume at 0 K. Springs kept the hot anions from pairing. So fast a quench leaves more disorder than a real glass has, and the composition may really crystallise or unmix.", "cell": "Number 4 of 6. One cell's values scatter about the glass's.", "atoms_in_the_cell": {"Al": 10, "Hf": 14, "O": 65, "Si": 11}, "structure": {"method": "A learned potential's quench, last relaxed in r²SCAN+rVV10 by our DFT code.", "cubic_cell_side_angstrom": 10.904, "positions_angstrom": {"Al": [[10.26, 7.31, 4.28], [2.42, 7.39, 3.24], [8.8, 5.28, 3.27], [3.43, 1.84, 1.72], [5.1, 6.21, 4.16], [1.13, 10.08, 10.49], [8.18, 7.05, 8.68], [7.23, 1.22, 5.74], [9.37, 9.44, 7.08], [5.34, 7.59, 10.19]], "Hf": [[1.47, 2.47, 9.69], [0.29, 7.33, 9.18], [5.74, 3.31, 3.01], [4.48, 4.12, 10.7], [6.21, 9.6, 7.79], [10.01, 4.98, 0.28], [5.01, 9.35, 4.74], [0.77, 4.03, 2.97], [8.7, 2.18, 3.03], [3.24, 8.47, 7.98], [1.39, 0.69, 6.83], [4.33, 0.91, 9.78], [6.2, 10.61, 1.93], [9.7, 9.68, 1.77]], "O": [[6.24, 0.46, 9.0], [5.91, 2.17, 5.0], [2.66, 10.4, 0.4], [9.61, 8.13, 8.33], [1.42, 7.43, 7.26], [5.85, 5.65, 2.68], [1.11, 2.97, 7.67], [9.17, 6.14, 9.83], [4.33, 9.93, 8.8], [9.68, 3.98, 2.02], [10.66, 9.17, 0.16], [10.66, 2.38, 3.71], [6.56, 9.73, 3.65], [2.96, 2.22, 0.01], [7.73, 1.93, 7.27], [10.63, 10.77, 7.18], [4.76, 8.59, 6.65], [4.15, 3.53, 1.69], [1.94, 3.98, 4.5], [4.18, 1.88, 3.39], [8.21, 10.38, 8.08], [3.31, 5.78, 0.22], [1.76, 1.9, 2.38], [5.04, 2.73, 9.46], [2.72, 4.07, 9.23], [8.49, 1.07, 4.58], [4.89, 8.81, 0.53], [0.59, 6.5, 0.23], [10.33, 3.11, 10.35], [3.98, 0.06, 5.26], [3.54, 2.54, 5.98], [0.66, 5.43, 8.57], [2.0, 5.84, 2.54], [6.51, 3.91, 1.0], [7.83, 8.56, 6.45], [6.76, 8.04, 9.17], [7.82, 9.9, 1.16], [6.18, 7.02, 5.18], [6.8, 1.62, 2.44], [4.18, 9.95, 2.69], [0.15, 10.69, 2.91], [8.5, 1.44, 9.83], [9.85, 8.1, 2.82], [1.14, 4.27, 0.89], [4.09, 7.16, 9.06], [4.5, 4.62, 4.63], [8.61, 6.57, 4.68], [9.47, 1.22, 1.34], [8.25, 5.92, 1.59], [2.42, 0.94, 8.69], [7.78, 6.14, 7.24], [7.71, 3.9, 3.66], [10.35, 8.52, 5.77], [0.26, 0.78, 10.27], [2.77, 4.97, 6.73], [5.94, 6.08, 10.89], [2.45, 8.21, 1.72], [1.59, 8.9, 9.27], [1.26, 7.66, 4.53], [10.53, 5.56, 3.71], [4.8, 0.84, 0.85], [6.31, 10.67, 6.13], [1.47, 0.98, 4.92], [3.96, 7.52, 4.03], [2.03, 9.64, 6.37]], "Si": [[1.91, 5.75, 0.9], [7.72, 0.97, 8.52], [3.19, 4.05, 5.46], [1.06, 8.39, 6.0], [0.81, 1.12, 3.48], [7.61, 7.03, 5.91], [6.71, 5.49, 1.28], [3.53, 9.34, 1.32], [9.79, 1.59, 10.73], [1.8, 4.48, 7.94], [4.38, 1.56, 4.97]]}}, "density": {"method": "The volume that VASP's r²SCAN+rVV10 gave after the learned potential's quench.", "known_error": "It was 4% from the measured density (root mean square) in 45 oxide glasses and dense films.", "g_per_cm3": 5.27}, "thermal_conductivity": {"method": "Calculated by the harmonic theory of Allen and Feldman, in r²SCAN+rVV10 without spin, by our plane-wave PAW DFT code. That relaxed the cell's atoms again at its volume, to 0.003 eV/Å, and found its force constants by perturbation theory, at 500 eV and Γ. They were interpolated to 4×4×4 wavevectors, with the long-ranged forces of the Born charges. A mode's diffusivity sums its couplings to the others by the heat flux, and we gave that sum's delta function a Gaussian's standard deviation of 1.4 meV, which is four spacings of the lower half of the modes. The modes have Bose–Einstein statistics, and the structure is frozen at every temperature. Anharmonicity, the long free paths of sound waves, any electrons' heat and a film's interfaces are left out.", "known_error": "It usually reads low, and it failed its check on films. For about 55 bulk oxide glasses at room temperature, it gave a median 0.8 of the measured value, and 0.65 to 1.1 for eight in ten. About a quarter of those were measured as diffusivities, which we multiplied by our own heat capacities. For 19 oxide and nitride films the median was 0.8 too, but that range was 0.5 to 1.6, and it predicted the changes between one laboratory's films no better than assuming none. In–Zn and In–Ga–Zn oxides read 0.45 to 0.75, and no oxide of Hf or Zr could be checked. Other temperatures are nearly unchecked, and the cold values can be much lower still, as Si₃N₄'s was at 100 K.", "at_300_k_w_per_m_k": 0.711, "along_x_y_and_z_at_300_k_w_per_m_k": [0.759, 0.616, 0.759], "by_temperature_w_per_m_k": {"100 K": 0.339, "150 K": 0.476, "200 K": 0.579, "250 K": 0.655, "300 K": 0.711, "400 K": 0.787, "500 K": 0.832, "600 K": 0.86}}, "dielectric_response": {"method": "Perturbation theory in r²SCAN+rVV10 by our DFT code, on a shifted 2×2×2 mesh, with the ions' part from the harmonic modes at Γ. One soft mode can dominate that part in a cell.", "known_error": "These weren't themselves checked against measurements. In 356 oxide cells both constants were a median 2% above those of a method in VASP, whose static constant erred by about 25% against measured oxides. That one was 1.6 to 1.8 times too high for five of nine films with much La or Zr, and only 0.4 to 0.6 of the four highest measured constants, those of Nb₂O₅, SrTa₂O₆, LaLuO₃ and a bismuth borate.", "electronic_dielectric_constant": 3.08, "static_dielectric_constant": 9.43, "mean_born_charges_e": {"Al": 2.92, "Hf": 4.48, "O": -1.96, "Si": 3.25}}, "run_times": ["r²SCAN+rVV10 relaxation, perturbation theory with a field and Allen–Feldman sums in our DFT code (100 atoms): 615 s on 16 vCPUs (AMD EPYC)."]}